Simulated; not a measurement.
{"formula": "Sr2CoNpO6", "space_group": "P2_1/c", "property": "Bader charges", "method": {"name": "r²SCAN+U (U = 2.3 eV on Co and 1 eV on Np), with Bader's analysis of the density", "program": "our DFT code", "known_error": "In our tests on over 100 crystals, our DFT code's and VASP's mean charges of an element differed by 0.01 e in the median, and by about 0.3 e at most, in perchlorates, where our DFT code's match a calculation with all the electrons."}, "notes": ["A Bader charge is not an oxidation state: in a salt it's usually smaller, and in an alloy it also counts how the atoms share the space.", "Our own script averages the atoms' charges, and gives any maximum of the density on a bond between two like atoms of a non-metal or metalloid to those atoms.", "The values leave out spin–orbit coupling.", "The remaining notes are on the crystal's structure and ground state.", "The ground state's moments on neptunium are the spins alone, without the orbital moments that spin–orbit coupling brings. The real moments on neptunium, and their order, may be quite different, or they may vanish.", "In our tests on oxides, the gap in r²SCAN with a U missed measured ones by 0.5 eV on average, and was about as often too wide as too narrow.", "With spin–orbit coupling a gap in r²SCAN+U is usually too narrow, so it needn't be nearer the real one than the gap without.", "r²SCAN+U can choose the wrong magnetic order, or give one to a crystal that really has none."], "values": {"mean_charges_e": {"Sr": 1.63, "Co": 1.44, "Np": 2.71, "O": -1.24}, "mean_basin_volumes_Å3": {"Sr": 16.3, "Co": 9.0, "Np": 13.6, "O": 13.5}}, "structure": {"cell": {"a": 5.766, "b": 5.796, "c": 9.971, "beta": 125.23}, "sites": [["Sr", "4e", 0.2422, 0.0333, 0.7489], ["Co", "2a", 0, 0, 0], ["Np", "2d", 0.5, 0, 0.5], ["O", "4e", 0.1823, 0.2135, 0.4648], ["O", "4e", 0.2491, 0.7176, 0.4614], ["O", "4e", 0.3222, 0.017, 0.2518]], "relaxed_in": "r²SCAN+U (U = 2.3 eV on Co and 1 eV on Np)", "starting_structure": "a calculated one from the Alexandria database"}, "ground_state": {"method": "r²SCAN+U", "program": "our DFT code", "energy_above_hull_meV_per_atom": 0, "magnetic_order": "ferromagnetic"}, "run_times": {"this_property": ["Our DFT code, r²SCAN+U single point with Bader charges (20 atoms, 150 k-points, spin-polarised): 75 s on 16 vCPUs (Intel Xeon)."]}}